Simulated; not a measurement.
{"material": "amorphous SiO₂/largely crystalline HfO₂ with an oxide layer of 75% Tl and 25% La", "family": "dipole layers between amorphous silica and largely crystalline hafnia", "design": {"dopant": "Tl", "codopant": "La", "share": 25}, "added_cations_1e14_per_cm2": {"La": 1.81, "Tl": 5.44}, "method": "Learned potentials made this structure. NEP89 quenched the two films, and PET-MAD relaxed them, and then, with every mass set to 25 u, melted the middle of the stack at 5000 K, held it at 3200 K for 4.5 ps, cooled it to 1400 K in 9 ps and then to 100 K, and relaxed it. r²SCAN at 500 eV (PAW, Γ point, dipole correction) then relaxed it for up to 12 steps, towards 0.12 eV/Å. Atoms tagged 0 stayed where the potentials put them, and those tagged 2 moved as one body. The undoped stacks' and crystalline oxides' values were calculated beforehand in the DFT code, with the same PAW files. A threshold shift is the vacuum step of a blank, which is the same stack with a layer of HfO₂, less this stack's.", "check_against_measurements": "This method missed its check: for six elements, differences between mean shifts were 0.32 V off, where 0.25 was allowed and predicting no change gives 0.44. That supports a large change's direction, and not its size. The other quantities are unchecked. No measured shift was compared for Tl.", "limits": "There is no silicon channel, gate metal or fixed charge, and the layer was put at the interface by hand. The potentials have no explicit long-range electrostatics. PET-MAD's energies favour large dipoles more than r²SCAN's do, so it probably exaggerates differences between layers. The slab's free faces can set its gap. The melt's height is fixed by an assumed volume for each oxide, which the added thickness mostly repeats.", "note": "This is one small glass. Its step scatters from glass to glass by 0.6 to 1.2 V, depending on the layer, so only the mean of many is a prediction. A state's shares are as the DFT code divides it among the atoms, and another division would give other shares.", "zero_of_the_shifts": "The blank only adds HfO₂ to HfO₂, which should shift nothing, yet its vacuum step lies 0.26 ± 0.05 V from that of the stack with no layer, for an unknown cause. So the zero of these shifts is unsure by about that much, and those from the blank were mostly more negative than the measured ones.", "threshold_shift_of_all_cells_V": {"mean": -1.09, "standard_error": 0.087, "cells": 125, "mean_from_the_stack_with_no_layer": -0.82}, "r2SCAN": {"vacuum_step_hafnia_less_silica_eV": -0.102, "slab_gap_eV": 3.333, "highest_filled_state_shares": {"O": 0.95, "Si": 0.0, "Hf": 0.04, "La": 0.0, "Tl": 0.0}, "lowest_empty_state_shares": {"O": 0.36, "Si": 0.02, "Hf": 0.06, "La": 0.01, "Tl": 0.55}, "threshold_shift_V": -1.723, "largest_force_left_eV_per_angstrom": 0.152, "dopants": {"La": {"effective_coordination_number": 4.48, "oxygen_bond_angstrom": 2.405, "share_of_its_oxygens_on_Si": 0.2, "share_of_its_oxygens_on_Hf": 0.9}, "Tl": {"effective_coordination_number": 3.42, "oxygen_bond_angstrom": 2.659, "share_of_its_oxygens_on_Si": 0.62, "share_of_its_oxygens_on_Hf": 0.46}}, "Si_O_Si_bridges": 45, "oxygens_on_one_Si": 6, "O_O_bonds": 0}, "structure_from_the_learned_potentials": {"cell_angstrom": [10.5, 10.5, 29.0], "elements": "O Si O O O O O O Si Si O O O Si O O O Si O O Si O O O Si Si O Si Si Si Si O O O O O O Si Si O Si O Si O O O O O Si Si O O O Si O O O Si O O Si O Si O O Si Si O O O O O Hf O O O Hf O O O O O O O O O Hf O Hf O O O O O O O Hf O O O O O Hf O Hf O O O Hf O Hf Hf Hf O O O Hf O Hf Hf O O O Hf Hf O Hf O Hf O O Hf O O O Hf O Hf Hf Hf O Hf O O La O Tl Tl O O O Tl Tl Tl La O Tl O", "tags": "11000011000111110101000110110001100010001001010111000100100101010110100021211122221122221212212211122111121222221212111121122122212211111212211111111111111111", "positions_angstrom": [[9.966, 4.329, 11.917], [0.758, 1.179, 9.203], [7.84, 9.416, 5.565], [8.157, 5.403, 7.355], [1.144, 0.239, 5.812], [3.814, 4.537, 5.553], [5.033, 9.584, 10.21], [6.839, 0.848, 9.572], [5.002, 1.686, 6.088], [2.759, 5.348, 6.515], [5.724, 2.92, 5.342], [2.944, 4.486, 14.362], [4.178, 2.449, 13.378], [3.721, 0.912, 13.165], [7.246, 4.566, 11.421], [2.853, 0.446, 14.432], [7.448, 3.324, 8.863], [8.76, 5.153, 11.185], [1.737, 1.59, 7.934], [0.828, 9.845, 12.622], [8.158, 5.497, 5.727], [0.932, 2.723, 5.614], [3.029, 6.828, 5.934], [9.255, 5.086, 9.645], [8.566, 8.331, 11.035], [9.995, 9.21, 8.618], [9.937, 8.511, 10.091], [0.662, 3.148, 11.753], [6.322, 9.556, 6.131], [4.019, 7.942, 6.55], [8.679, 4.283, 8.405], [5.31, 5.626, 9.885], [8.33, 9.157, 12.348], [1.177, 5.092, 6.414], [6.14, 9.698, 7.749], [0.122, 8.522, 5.569], [0.48, 2.181, 12.994], [4.744, 5.787, 8.412], [5.435, 4.437, 5.796], [9.903, 0.354, 8.667], [5.673, 4.428, 10.947], [5.652, 0.36, 5.471], [0.051, 3.935, 6.192], [4.655, 4.626, 12.175], [9.838, 3.474, 7.587], [5.381, 3.002, 10.184], [8.956, 8.503, 7.605], [1.465, 10.466, 10.011], [1.932, 10.128, 11.506], [6.24, 2.248, 9.004], [4.578, 7.365, 7.986], [5.369, 8.294, 5.718], [9.338, 4.465, 5.238], [4.635, 9.044, 11.707], [8.583, 6.984, 5.327], [2.973, 9.179, 6.459], [0.482, 2.419, 10.256], [1.333, 9.26, 6.416], [5.412, 1.902, 7.633], [2.156, 3.853, 11.873], [9.041, 8.372, 5.983], [4.888, 10.32, 12.789], [1.845, 1.586, 6.314], [8.698, 6.735, 11.523], [5.596, 4.886, 7.358], [3.426, 3.881, 12.968], [6.375, 9.786, 9.348], [3.397, 1.702, 5.905], [2.978, 8.855, 11.531], [3.217, 5.222, 8.098], [0.969, 8.95, 7.973], [6.674, 5.241, 5.098], [6.458, 7.769, 23.476], [8.352, 7.883, 18.592], [10.414, 6.031, 23.849], [2.888, 5.0, 17.965], [1.417, 10.295, 17.245], [6.756, 4.02, 19.147], [2.356, 9.527, 23.897], [5.161, 9.518, 23.846], [2.674, 4.272, 22.073], [10.455, 4.283, 21.886], [6.821, 0.829, 16.442], [9.279, 9.578, 20.309], [2.357, 6.021, 23.89], [7.93, 0.773, 22.085], [6.456, 0.77, 23.473], [7.602, 9.523, 23.902], [1.98, 4.482, 19.895], [10.461, 0.774, 21.889], [5.513, 6.796, 18.396], [10.406, 2.534, 23.84], [2.68, 0.772, 22.081], [0.341, 8.275, 18.092], [5.211, 7.764, 21.888], [7.933, 7.777, 22.092], [1.931, 6.919, 17.707], [1.514, 0.386, 19.28], [3.275, 0.865, 17.464], [5.204, 4.269, 21.88], [2.35, 2.526, 23.891], [0.712, 6.517, 16.234], [6.495, 2.262, 17.852], [9.812, 0.3, 17.825], [0.645, 0.576, 14.268], [10.463, 7.788, 21.897], [1.112, 1.559, 16.073], [7.927, 4.278, 22.08], [3.795, 6.021, 22.363], [7.598, 2.523, 23.891], [9.045, 6.027, 22.376], [1.207, 4.275, 23.469], [10.116, 0.814, 19.744], [5.21, 0.765, 21.885], [9.159, 0.94, 14.578], [5.16, 6.014, 23.841], [9.968, 7.647, 19.841], [0.324, 9.574, 15.63], [9.321, 7.379, 16.908], [8.899, 4.185, 18.951], [5.155, 2.522, 23.838], [5.68, 0.86, 19.002], [5.309, 7.735, 12.219], [1.212, 7.777, 23.479], [1.207, 0.776, 23.474], [2.724, 8.642, 17.158], [3.796, 9.522, 22.368], [7.602, 6.02, 23.9], [9.04, 2.527, 22.366], [4.994, 3.457, 17.295], [10.412, 9.535, 23.86], [3.791, 2.523, 22.362], [3.295, 2.746, 20.074], [3.744, 5.673, 20.264], [0.461, 3.735, 18.901], [8.616, 0.039, 16.208], [1.192, 6.41, 19.563], [6.452, 4.271, 23.468], [3.687, 0.82, 19.434], [9.049, 9.527, 22.38], [2.681, 7.774, 22.084], [4.997, 5.002, 18.836], [9.057, 2.431, 20.223], [9.062, 5.918, 20.258], [6.094, 8.516, 19.675], [8.177, 8.636, 15.885], [7.72, 1.008, 12.517], [6.955, 7.175, 13.749], [7.448, 8.702, 9.881], [8.419, 2.774, 17.517], [8.914, 5.5, 17.374], [4.825, 9.531, 15.942], [1.7, 6.682, 10.245], [9.436, 3.755, 15.46], [2.879, 3.057, 16.306], [2.797, 0.963, 11.837], [1.523, 7.21, 14.017], [4.006, 9.502, 20.205]]}, "structure_after_r2SCAN": {"cell_angstrom": [10.5, 10.5, 29.0], "elements": "O Si O O O O O O Si Si O O O Si O O O Si O O Si O O O Si Si O Si Si Si Si O O O O O O Si Si O Si O Si O O O O O Si Si O O O Si O O O Si O O Si O Si O O Si Si O O O O O Hf O O O Hf O O O O O O O O O Hf O Hf O O O O O O O Hf O O O O O Hf O Hf O O O Hf O Hf Hf Hf O O O Hf O Hf Hf O O O Hf Hf O Hf O Hf O O Hf O O O Hf O Hf Hf Hf O Hf O O La O Tl Tl O O O Tl Tl Tl La O Tl O", "tags": "11000011000111110101000110110001100010001001010111000100100101010110100021211122221122221212212211122111121222221212111121122122212211111212211111111111111111", "positions_angstrom": [[9.952, 4.336, 11.909], [0.753, 1.18, 9.204], [7.84, 9.416, 5.565], [8.157, 5.403, 7.355], [1.144, 0.239, 5.812], [3.814, 4.537, 5.553], [5.025, 9.622, 10.221], [6.825, 0.864, 9.57], [5.002, 1.686, 6.088], [2.759, 5.348, 6.515], [5.724, 2.92, 5.342], [2.973, 4.26, 14.372], [4.364, 2.468, 13.076], [3.728, 0.992, 13.105], [7.226, 4.567, 11.429], [2.83, 0.8, 14.429], [7.448, 3.324, 8.863], [8.743, 5.16, 11.186], [1.737, 1.59, 7.934], [0.832, 9.852, 12.624], [8.158, 5.497, 5.727], [0.932, 2.723, 5.614], [3.029, 6.828, 5.934], [9.234, 5.086, 9.648], [8.556, 8.339, 11.024], [9.995, 9.21, 8.618], [9.92, 8.515, 10.087], [0.626, 3.135, 11.756], [6.322, 9.556, 6.131], [4.019, 7.942, 6.55], [8.679, 4.283, 8.405], [5.346, 5.656, 9.868], [8.336, 9.178, 12.332], [1.177, 5.092, 6.414], [6.14, 9.698, 7.749], [0.122, 8.522, 5.569], [0.386, 2.142, 12.966], [4.744, 5.787, 8.412], [5.435, 4.437, 5.796], [9.903, 0.354, 8.667], [5.654, 4.458, 10.944], [5.652, 0.36, 5.471], [0.051, 3.935, 6.192], [4.582, 4.741, 12.118], [9.838, 3.474, 7.587], [5.357, 3.041, 10.164], [8.956, 8.503, 7.605], [1.451, 10.46, 10.002], [1.92, 10.128, 11.497], [6.228, 2.264, 9.008], [4.578, 7.365, 7.986], [5.369, 8.294, 5.718], [9.338, 4.465, 5.238], [4.621, 9.064, 11.711], [8.583, 6.984, 5.327], [2.973, 9.179, 6.459], [0.465, 2.422, 10.247], [1.333, 9.26, 6.416], [5.412, 1.902, 7.633], [2.13, 3.82, 11.875], [9.041, 8.372, 5.983], [4.82, 10.302, 12.829], [1.845, 1.586, 6.314], [8.658, 6.742, 11.514], [5.596, 4.886, 7.358], [3.453, 3.844, 12.919], [6.364, 9.802, 9.351], [3.397, 1.702, 5.905], [2.972, 8.859, 11.516], [3.217, 5.222, 8.098], [0.969, 8.95, 7.973], [6.674, 5.241, 5.098], [6.011, 7.581, 23.456], [7.954, 7.693, 18.557], [9.967, 5.842, 23.829], [2.473, 4.718, 18.008], [1.161, 10.038, 17.282], [6.415, 3.667, 19.248], [1.909, 9.338, 23.876], [4.714, 9.33, 23.826], [2.227, 4.083, 22.052], [10.008, 4.094, 21.866], [6.464, 0.628, 16.412], [8.924, 9.402, 20.272], [1.91, 5.833, 23.87], [7.483, 0.584, 22.065], [6.009, 0.582, 23.452], [7.155, 9.335, 23.882], [1.543, 4.262, 19.915], [10.014, 0.585, 21.869], [5.2, 6.345, 18.529], [9.959, 2.346, 23.82], [2.233, 0.583, 22.061], [-0.04, 8.043, 18.059], [4.764, 7.575, 21.867], [7.486, 7.588, 22.071], [1.542, 6.645, 17.715], [1.194, 0.234, 19.297], [3.011, 0.544, 17.482], [4.757, 4.08, 21.86], [1.903, 2.338, 23.871], [0.3, 6.311, 16.227], [6.182, 1.994, 17.943], [9.551, 0.053, 17.761], [0.542, 0.564, 14.296], [10.016, 7.599, 21.876], [0.882, 1.377, 16.14], [7.48, 4.089, 22.059], [3.348, 5.832, 22.343], [7.15, 2.335, 23.871], [8.598, 5.838, 22.355], [0.76, 4.087, 23.449], [9.775, 0.636, 19.714], [4.763, 0.577, 21.864], [9.045, 0.786, 14.607], [4.712, 5.826, 23.821], [9.56, 7.456, 19.821], [0.496, 9.379, 15.442], [8.93, 7.134, 16.914], [8.508, 3.96, 19.017], [4.708, 2.333, 23.818], [5.364, 0.543, 19.02], [5.322, 7.756, 12.19], [0.765, 7.588, 23.459], [0.76, 0.587, 23.454], [2.431, 8.34, 17.298], [3.349, 9.334, 22.348], [7.155, 5.831, 23.88], [8.593, 2.338, 22.346], [4.657, 3.163, 17.424], [9.965, 9.346, 23.84], [3.344, 2.334, 22.341], [3.008, 2.583, 20.064], [3.263, 5.509, 20.275], [0.036, 3.419, 18.983], [8.294, -0.033, 16.204], [0.728, 6.149, 19.54], [6.005, 4.082, 23.448], [3.37, 0.605, 19.471], [8.602, 9.338, 22.36], [2.234, 7.586, 22.064], [4.59, 4.607, 19.04], [8.606, 2.175, 20.213], [8.616, 5.732, 20.235], [5.645, 8.193, 19.663], [8.061, 8.546, 15.804], [7.748, 1.015, 12.478], [6.876, 7.087, 13.736], [7.432, 8.714, 9.875], [8.095, 2.507, 17.522], [8.505, 5.253, 17.404], [4.451, 9.432, 15.94], [1.897, 6.556, 10.663], [9.19, 3.632, 15.593], [2.654, 2.852, 16.271], [2.782, 0.964, 11.796], [0.94, 7.425, 14.051], [3.574, 9.288, 20.207]]}, "run_times": ["melt and quench of 2 cells with the learned potential PET-MAD, 64 runs (158 atoms): 2,806 to 4,915 s each on 4 vCPUs (AMD EPYC, Intel Xeon).", "r²SCAN relaxation, 125 runs (158 atoms): 82 to 870 s each on 16 vCPUs (AMD EPYC, Intel Xeon).", "HSE06 single point, 4 runs (158 atoms): 416 to 994 s each on 16 vCPUs (AMD EPYC, Intel Xeon)."]}